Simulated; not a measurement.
{"formula": "CuV(PO4)2", "space_group": "P2_1/m", "property": "effective masses", "method": {"name": "r²SCAN without spin–orbit coupling or phonons, as the bare bands' conductivity masses, averaged over each edge's carriers at 300 K", "program": "The DFT code and BoltzTraP2 26.3.1"}, "notes": ["A carrier's mass is the harmonic mean over directions.", "The distance to the next band is the least at one k-point, among the states within 0.1 eV of the edge.", "The moments are held in their order, which a real crystal may have lost at 300 K. Another order, even of nearly the same energy, can halve or double a heavy mass.", "Values are capped at 50 mₑ. A heavier mass is only rough, and the interpolation's noise can make it far too light.", "The remaining notes are on the crystal's structure and ground state.", "r²SCAN binds monovalent Cu in oxides too weakly against divalent Cu and the metal, by about 0.1 eV for each Cu atom in our test against measurement. So it makes Cu₂O unstable against CuO and Cu, though the real one is stable.", "r²SCAN can choose the wrong magnetic order, or give one to a crystal that really has none."], "caution": "Some of these results are doubtful; see the notes after them.", "values": {"electron_mass_mₑ": 5.8, "electron_masses_by_direction_mₑ": {"along b": 3.8, "along a": 3.9, "normal to the ab plane": "over 50"}, "electron_density_of_states_mass_mₑ": 6.5, "effective_density_of_conduction_states_at_300_K_per_cm3": 4.2e+20, "distance_to_the_next_conduction_band_of_its_spin_eV": 0.0, "hole_mass_mₑ": 7.0, "hole_masses_by_direction_mₑ": {"along a": 2.7, "along b": 17, "normal to the ab plane": "over 50"}, "hole_density_of_states_mass_mₑ": 6.8, "effective_density_of_valence_states_at_300_K_per_cm3": 4.5e+20, "distance_to_the_next_valence_band_of_its_spin_eV": 0.0}, "structure": {"cell": {"a": 4.779, "b": 5.818, "c": 9.715, "beta": 92.8}, "sites": [["Cu", "2e", 0.1052, 0.25, 0.2132], ["V", "2e", 0.4352, 0.25, 0.7179], ["P", "2e", 0.5929, 0.25, 0.4105], ["P", "2e", 0.8855, 0.25, 0.9031], ["O", "2e", 0.1924, 0.25, 0.8678], ["O", "2e", 0.2777, 0.25, 0.3897], ["O", "2e", 0.6775, 0.25, 0.5645], ["O", "2e", 0.857, 0.25, 0.0564], ["O", "4f", 0.2838, 0.5518, 0.1711], ["O", "4f", 0.2773, 0.5344, 0.6596]], "relaxed_in": "r²SCAN", "starting_structure": "a calculated one from the Materials Project"}, "ground_state": {"method": "r²SCAN", "program": "dft", "energy_above_hull_meV_per_atom": 35, "magnetic_order": "antiferromagnetic", "kind_of_order_is_decided_in_this_method": false}, "notes_on_the_results": {"notes": ["Electrons: 3.82 mₑ along b, 3.88 along a and over 720 normal to the ab plane, with a harmonic mean of 5.75. Their density-of-states mass, with all bands and valleys, is 6.51 mₑ. At the edge's own wavevector, the next band of its spin lies 0.04 eV higher. Among the states within 0.1 eV of the edge, that vertical distance falls to zero.", "Holes: 2.71 mₑ along a, 17.4 along b and over 11000 normal to the ab plane, with a harmonic mean of 7.04. Their density-of-states mass, with all bands and valleys, is 6.82 mₑ. At the edge's own wavevector, the next band of its spin lies 0.08 eV lower. Among the states within 0.1 eV of the edge, that vertical distance falls to zero.", "The gap of these bands, 0.60 eV, is well under HSE06's, 2.74, but HSE06 can overstate the gaps of such compounds, so either may be the nearer.", "The magnetic cell is twice as large as the crystal's primitive cell. That folds the bands, so the next band can be the same one, brought from another wavevector.", "The remaining notes are on the crystal's structure and ground state.", "The magnetic order is undecided, since the lowest states are too close to rank with confidence.", "Without a U, the gap in r²SCAN of a compound with moments on an open d shell can be several times too narrow."], "on_the_method": {"known_error": "We have no test on magnets or on bands as narrow as its electrons' and holes', whose masses depend strongly on the functional, and whose real carriers often hop as small polarons."}}, "run_times": {"this_property": ["r²SCAN single point with band energies, 9 runs (48 atoms, 84 k-points, spin-polarised): from 28 s (bands at 2 k-points) to 2.5 min (bands at 160 k-points) on 16 vCPUs (AMD EPYC), summing to 14 min.", "BoltzTraP2, band interpolation and Boltzmann transport (48 atoms, 12 bands, 403 irreducible k-points): 30 s on 4 vCPUs (AMD EPYC).", "Together these used 3.9 vCPU-hours."]}}